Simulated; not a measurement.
{"formula": "Ag7O8(NO3)", "space_group": "Fmm2", "property": "relaxed structure and formation energy", "method": {"name": "r²SCAN", "program": "dft", "known_error": "On oxides and halides in our tests, it missed measured formation enthalpies by 0.07 eV per atom and volumes by 1% on average. Its competing phases and elements may have used any of our builds. Put on one zero, their energies agreed within 0.13 meV per atom in nine of ten, but about one magnetic run in fifty ended in another state."}, "notes": ["A learned potential took the relaxation's first steps, and DFT finished it. No distortion of lower symmetry was looked for, except any that an order of spins or orbitals brings, so the crystal may be unstable against one.", "The hull is built from a list of measured and predicted phases of these elements, in the same method. Most of those were relaxed by a learned potential and then loosely by DFT, which in a few left the potential's cell as it was.", "In our tests the cohesive energies of 22 transition metals missed by 0.4 eV per atom on average, and a compound carries its elements' errors in proportion.", "The states at the Fermi level are averaged over about 0.1 eV.", "A label such as Ag1 counts that element's sites, in the structure's order.", "The formation energy is relative to fcc Ag, N₂ molecules and O₂ molecules.", "The relaxed crystal is itself among the listed phases, one from the Materials Project."], "caution": "Some of these results are doubtful; see the notes after them.", "structure": {"cell": {"a": 9.628, "b": 9.976, "c": 10.059}, "sites": [["Ag", "4a", 0, 0, 0], ["Ag", "8b", 0.25, 0.25, 0.0017], ["Ag", "8c", 0, 0.2469, 0.7479], ["Ag", "8d", 0.2467, 0, 0.2533], ["N", "4a", 0, 0, 0.5207], ["O", "4a", 0, 0, 0.6455], ["O", "8c", 0, 0.1091, 0.4599], ["O", "16e", 0.1427, 0.139, 0.1399], ["O", "16e", 0.145, 0.1391, 0.8628]], "relaxed_in": "r²SCAN", "before_relaxation": {"source": "a calculated one from the Materials Project", "space_group": "Fmm2", "cell": {"a": 9.611, "b": 9.976, "c": 10.063}, "sites": [["Ag", "4a", 0, 0, 0], ["Ag", "8b", 0.25, 0.25, 0.0015], ["Ag", "8c", 0, 0.2468, 0.7478], ["Ag", "8d", 0.2466, 0, 0.2533], ["N", "4a", 0, 0, 0.5199], ["O", "4a", 0, 0, 0.6454], ["O", "8c", 0, 0.1098, 0.4587], ["O", "16e", 0.1426, 0.139, 0.1397], ["O", "16e", 0.1448, 0.1388, 0.8629]]}}, "values": {"formation_energy_eV_per_atom": -0.178, "energy_above_hull_meV_per_atom": 2, "cohesive_energy_eV_per_atom": 3.13, "band_gap_eV": 0.0, "states_at_fermi_level_per_eV_per_atom": 0.4, "unenhanced_sommerfeld_coefficient_mJ_per_K2_per_mol_of_atoms": 0.94, "density_g_per_cm3": 6.5, "volume_Å3_per_atom": 12.71, "magnetic_order": "none", "dimensions_of_bonding": 3, "is_polar": true, "nearest_neighbours_Å": {"N–O": 1.25, "Ag–O": 2.05}, "neighbours": {"Ag1": "8 O (4 at 2.40 and 4 at 2.41 Å) [AgO₈ cube]", "Ag2": "6 O (2 at 2.05, 2 at 2.06 and 2 at 2.82 Å) [AgO₄ square, angles 86 to 95°]", "Ag3": "6 O (4 at 2.09 to 2.11 and 2 at 2.57 to 2.67 Å)", "Ag4": "5 O (4 at 2.06 and 1 at 2.67 Å)", "N": "3 O (2 at 1.25 and 1 at 1.26 Å)", "O1": "1 N at 1.26 Å and 4 Ag at 2.67 Å", "O2": "1 N at 1.25 Å and 3 Ag (1 at 2.57 and 2 at 2.82 Å)", "O3 and O4": "4 Ag (3 at 2.05 to 2.11 and 1 at 2.40 to 2.41 Å)"}, "shortest_distances_of_other_pairs_Å": {"Ag–Ag": 3.45}, "lowest_mixture_of_other_formulas": [{"formula": "AgO", "space_group": "P2_1/c", "share_of_atoms": 0.632, "formation_energy_eV_per_atom": -0.156, "structure_is_from": "the Materials Project"}, {"formula": "AgNO3", "space_group": "Pbca", "share_of_atoms": 0.263, "formation_energy_eV_per_atom": -0.3, "structure_is_from": "the Materials Project"}, {"formula": "O2", "space_group": "C2/m", "share_of_atoms": 0.105, "formation_energy_eV_per_atom": -0.028, "structure_is_from": "the Materials Project"}], "energy_above_that_mixture_meV_per_atom": 2}, "notes_on_the_results": {"notes": ["Through its 5 to 8 O, each Ag shares edges with 4 to 12 Ag, and corners with 0 to 8 Ag and 0 to 2 N. Through its 3 O, N shares corners with 10 Ag.", "Learned potentials relaxed some other structures of this formula and put them higher, and DFT didn't calculate them, so one may still be lower. The nearest is in space group R3m, and is estimated to lie about 5 meV per atom higher.", "No lower state came from starting with parallel or opposed spins.", "By the formula's charges, there are holes on its Ag or its anions, which r²SCAN may spread too far. So the real crystal may have moments or a gap, as most other salts with such holes do in our calculations."]}, "run_times": {"relaxation_and_ground_state": ["r²SCAN single point, 16 runs (19 atoms): from 15 s (75 k-points, light settings) to 31 s (75 k-points, spin-polarised, light settings) on 4 vCPUs (AMD EPYC), summing to 6.6 min.", "r²SCAN single point, 6 runs (spin-polarised, light settings): from 12 s (19 atoms, 75 k-points) to 29 s (38 atoms, 36 k-points) on 16 vCPUs (AMD EPYC), summing to 2.1 min.", "r²SCAN relaxation, 2 runs (19 atoms): 29 s (192 k-points, 6 steps) and 37 s (7×7×7 k-mesh, 3 steps) on 16 vCPUs (AMD EPYC).", "r²SCAN single point with band energies (19 atoms, 6×6×6 k-mesh, bands at 171 k-points): 34 s on 16 vCPUs (AMD EPYC).", "Together these used 87 vCPU-minutes."]}}